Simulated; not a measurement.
{"formula": "Mo3Co3N", "space_group": "Fd-3m", "property": "plasma frequency and Fermi velocity", "method": {"name": "r²SCAN", "program": "The DFT code and BoltzTraP2 26.3.1", "known_error": "In our tests on 28 metals, its plasma frequencies missed the measured ones by 13% in the median and were mostly too high, most of all in the magnets Fe and FeSn, at 1.7 and 2.6 times the measured."}, "notes": ["BoltzTraP2 interpolated the bands from 413 irreducible k-points. The sums over the Fermi surface are at 300 K, without spin–orbit coupling. The plasma frequency is Drude's, unscreened. All electrons are taken to have one mean free path λ, which isn't calculated. Correlations that make electrons heavier are left out.", "These are the figures of the magnetic order that is given, and can change much with that order.", "The remaining notes are on the crystal's structure and ground state.", "r²SCAN can give a metal moments that are too large, or that the real one lacks, and can choose the wrong order.", "r²SCAN puts the magnetic metals Cr, Fe and Co too low in energy beside many of their compounds, so this crystal's energy above the hull may be too high."], "structure": {"origin_choice": 2, "cell": {"a": 11.014}, "sites": [["Mo", "48f", 0.429, 0.125, 0.125], ["Co", "16c", 0, 0, 0], ["Co", "32e", 0.2051, 0.2051, 0.2051], ["N", "16d", 0.5, 0.5, 0.5]], "relaxed_in": "r²SCAN", "starting_structure": "a calculated one from the Materials Project"}, "values": {"plasma_frequency_eV": 1.81, "rms_fermi_velocity_1e5_m_per_s": 1.52, "resistivity_times_mean_free_path_1e-16_ohm_m2": 26.4, "spin_polarisation_of_current_percent": -35}, "ground_state": {"method": "r²SCAN", "program": "dft", "energy_above_hull_meV_per_atom": 12, "magnetic_order": "ferromagnetic"}, "notes_on_the_results": {"notes": ["The mean plasma frequency is 1.04 eV for the majority spin and 1.49 eV for the minority spin, which add in squares. In these sums the two spins have 0.14 and 0.51 states per eV and atom, with root-mean-square velocities of 1.86 and 1.41 × 10⁵ m/s. With one relaxation time, the current's spin polarisation is 35%, in favour of the minority spin."]}, "run_times": {"this_property": ["r²SCAN single point with band energies, 14 runs (28 atoms, 7×7×7 k-mesh, spin-polarised): from 31 s (bands at 16 k-points) to 2.1 min (bands at 206 k-points) on 16 vCPUs (AMD EPYC), summing to 18 min.", "BoltzTraP2, band interpolation and Boltzmann transport, 5 runs (28 atoms): from 7 s (29 bands, 16 irreducible k-points) to 17 s (31 bands, 413 irreducible k-points) on 4 vCPUs (AMD EPYC), summing to 52 s.", "Together these used 4.8 vCPU-hours."]}}